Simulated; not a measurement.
{"formula": "RbCeCu2F8", "space_group": "I422", "property": "effective masses", "method": {"name": "r²SCAN+U without spin–orbit coupling or phonons, as the bare bands' conductivity masses, averaged over each edge's carriers at 300 K", "program": "The DFT code and BoltzTraP2 26.3.1", "known_error": "Our tests don't cover masses that fail their checks, or that are from a gap under 0.1 eV."}, "notes": ["These masses can depend strongly on the U, and with the same U two codes differed by a quarter in one of our tests. Real carriers in such a crystal may hop as small polarons, which are left out.", "The remaining notes are on the crystal's structure and ground state.", "r²SCAN+U can choose the wrong magnetic order, or give one to a crystal that really has none."], "caution": "Some of these results are doubtful; see the notes after them.", "values": {"electron_mass_mₑ": null, "hole_mass_mₑ": null}, "structure": {"cell": {"a": 5.904, "c": 10.493}, "sites": [["Rb", "2a", 0, 0, 0], ["Ce", "2b", 0, 0, 0.5], ["Cu", "4d", 0, 0.5, 0.25], ["F", "16k", 0.133, 0.3084, 0.6256]], "relaxed_in": "r²SCAN+U (U = 1 eV on Ce)", "starting_structure": "a calculated one, made by putting other elements into a structure from the Materials Project or the Crystallography Open Database and relaxing it with the learned potential PET-OMat"}, "ground_state": {"method": "r²SCAN+U", "program": "dft", "energy_above_hull_meV_per_atom": 37, "magnetic_order": "ferrimagnetic", "kind_of_order_is_decided_in_this_method": false}, "notes_on_the_results": {"notes": ["Carrier masses, by BoltzTraP2 on the DFT code's bands in r²SCAN+U without spin–orbit coupling, whose gap is 0.09 eV. They are averaged over the carriers in all of a band edge's valleys at 300 K, with one relaxation time, and over magnetic domains. Below, k is in the reciprocal axes of the conventional cell. The figures in these notes are only a guide, and aren't given as values.", "Electrons, whose edge lies at the zone-boundary point k = (0.5, 0.5, 0): 6.28 mₑ in the ab plane and 2.47 along c, with a harmonic mean of 4.15. Their density-of-states mass, that of one band with both spins which would hold as many carriers as all their valleys do, is 3.28 mₑ. At the edge's own wavevector, the next band of its spin lies 0.30 eV higher. Among the states within 0.1 eV of the edge, that vertical distance falls to about 0.09 eV. The other spin's edge lies about 2.42 eV higher.", "Holes, whose edge lies at a point near k = (0.2, 0.16, 0.64): 26.5 mₑ in the ab plane and 11.9 along c, with a harmonic mean of 18.8. Their density-of-states mass, that of one band with both spins which would hold as many carriers as all their valleys do, is 11.0 mₑ. At the edge's own wavevector, the next band of its spin lies 2.14 eV lower. Among the states within 0.1 eV of the edge, that vertical distance falls to about 2.03 eV. The other spin's edge lies about 2.11 eV lower.", "With a gap under 0.1 eV the masses are unsure, since a slight error in the levels could close it, or change a light mass greatly.", "The remaining notes are on the crystal's structure and ground state.", "The magnetic order is undecided, since the lowest states are too close to rank with confidence.", "The gap depends on the order: in r²SCAN+U and on the same k-points, another state, with opposed spins and no net moment, has a gap of 0.24 eV.", "An order of the f orbitals shifts atoms by up to 0.01 Å, which is averaged out in the structure that is given.", "The crystal has moments on Cu, which has no U, and in our tests on such compounds so narrow a gap in r²SCAN+U was typically a seventh of HSE06's."]}, "run_times": {"this_property": ["r²SCAN+U single point with band energies, 6 runs (12 atoms, 480 k-points, spin-polarised): from 71 s (bands at 1 k-point) to 4.4 min (bands at 320 k-points) on 16 vCPUs, summing to 14 min.", "BoltzTraP2, band interpolation and Boltzmann transport (12 atoms, 3 bands, 466 irreducible k-points): 8 s on 4 vCPUs (AMD EPYC).", "Together these used 3.7 vCPU-hours."]}}